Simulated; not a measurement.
{"material": "amorphous SiO₂/largely crystalline HfO₂ with an oxide layer of 50% Eu and 50% La", "family": "dipole layers between amorphous silica and largely crystalline hafnia", "design": {"dopant": "La", "codopant": "Eu", "share": 50}, "added_cations_1e14_per_cm2": {"Eu": 3.63, "La": 3.63}, "method": "Learned potentials made this structure. NEP89 quenched the two films, and PET-MAD relaxed them, and then, with every mass set to 25 u, melted the middle of the stack at 5000 K, held it at 3200 K for 4.5 ps, cooled it to 1400 K in 9 ps and then to 100 K, and relaxed it. r²SCAN in VASP at 420 eV (PAW, Γ point, dipole correction) then relaxed it for up to 12 steps, towards 0.12 eV/Å. Atoms tagged 0 stayed where the potentials put them, and those tagged 2 moved as one body. A threshold shift is the vacuum step of a blank, which is the same stack with a layer of HfO₂, less this stack's. The learned potential is poor for open 4f shells, so it melted Y in place of Eu, and only the DFT relaxation tells the two apart. There Eu is trivalent, with its 4f electrons held in the core, so their levels are left out of the gap. Our DFT code has no PAW file of Eu, Gd or Yb with 4f in the core, so VASP calculated these cells. The undoped ones are our DFT code's.", "check_against_measurements": "This method missed its check: for six elements, differences between mean shifts were 0.32 V off, where 0.25 was allowed and predicting no change gives 0.44. That supports a large change's direction, and not its size. The other quantities are unchecked. No measured shift was compared for Eu.", "limits": "There is no silicon channel, gate metal or fixed charge, and the layer was put at the interface by hand. The potentials have no explicit long-range electrostatics. PET-MAD's energies favour large dipoles more than r²SCAN's do, so it probably exaggerates differences between layers. The slab's free faces can set its gap. The melt's height is fixed by an assumed volume for each oxide, which the added thickness mostly repeats.", "note": "This is one small glass. Its step scatters from glass to glass by 0.6 to 1.2 V, depending on the layer, so only the mean of many is a prediction. A state's shares are of its weight inside VASP's PAW spheres, and another division would give other shares.", "zero_of_the_shifts": "The blank only adds HfO₂ to HfO₂, which should shift nothing, yet its vacuum step lies 0.26 ± 0.05 V from that of the stack with no layer, for an unknown cause. So the zero of these shifts is unsure by about that much, and those from the blank were mostly more negative than the measured ones.", "threshold_shift_of_all_cells_V": {"mean": -0.536, "standard_error": 0.068, "cells": 127, "mean_from_the_stack_with_no_layer": -0.275}, "r2SCAN": {"vacuum_step_hafnia_less_silica_eV": -1.558, "slab_gap_eV": 4.113, "highest_filled_state_shares": {"Si": 0.0, "O": 0.93, "Hf": 0.01, "Eu": 0.03, "La": 0.03}, "lowest_empty_state_shares": {"Si": 0.0, "O": 0.15, "Hf": 0.85, "Eu": 0.0, "La": 0.0}, "threshold_shift_V": 0.292, "largest_force_left_eV_per_angstrom": 0.137, "dopants": {"Eu": {"effective_coordination_number": 5.88, "oxygen_bond_angstrom": 2.314, "share_of_its_oxygens_on_Si": 0.56, "share_of_its_oxygens_on_Hf": 0.48}, "La": {"effective_coordination_number": 5.93, "oxygen_bond_angstrom": 2.466, "share_of_its_oxygens_on_Si": 0.52, "share_of_its_oxygens_on_Hf": 0.64}}, "Si_O_Si_bridges": 39, "oxygens_on_one_Si": 18, "O_O_bonds": 0}, "structure_from_the_learned_potentials": {"cell_angstrom": [10.5, 10.5, 29.0], "elements": "Si O Si O O O O O O Si O O Si O O O Si O O O Si O O O Si O O O O O Si O Si Si Si Si Si Si O O O O O Si Si O O O Si O O Si O Si Si O O Si O Si O O O O Si O O O O O Si O O O O Hf O O O O Hf O O Hf O Hf Hf O O O O O Hf O Hf O Hf O Hf Hf Hf O Hf O Hf O Hf O Hf O O Hf O O Hf O Hf O O O O O O Hf Hf Hf Hf O O O O Hf O O O O O O O O O Hf O O O O O O Eu O Eu Eu O Eu La La O La O O O La O O", "tags": "11010110011110111000000011111010111100011100100100101001100110111001000112222112122212121111211211121212221122211211221112111221122222221111221211111111111111111111", "positions_angstrom": [[8.494, 4.473, 16.312], [9.168, 2.532, 13.087], [9.562, 9.841, 6.435], [0.216, 7.552, 11.696], [8.583, 8.67, 5.827], [1.176, 6.264, 13.95], [2.577, 3.766, 13.782], [3.155, 3.699, 7.99], [9.185, 4.072, 5.73], [4.179, 6.102, 11.287], [2.958, 0.759, 9.628], [9.911, 10.218, 11.695], [7.738, 8.078, 9.673], [2.905, 9.26, 7.722], [3.98, 8.935, 9.979], [5.872, 3.368, 9.818], [2.718, 9.676, 9.299], [1.441, 1.63, 7.425], [7.373, 2.01, 5.909], [2.531, 6.176, 7.44], [7.741, 3.559, 6.361], [5.068, 5.57, 7.719], [2.299, 7.861, 5.499], [6.284, 1.317, 8.181], [2.474, 1.94, 10.621], [1.438, 2.849, 9.758], [9.251, 8.668, 9.743], [5.267, 4.971, 11.78], [1.984, 1.39, 12.055], [8.574, 0.166, 7.452], [6.993, 9.172, 15.027], [7.752, 3.458, 8.017], [5.155, 9.031, 11.073], [7.023, 2.479, 9.087], [5.253, 3.404, 11.285], [8.943, 4.056, 13.567], [7.122, 0.737, 6.924], [2.515, 6.272, 5.822], [0.587, 4.054, 7.445], [3.7, 2.905, 11.128], [5.789, 2.492, 12.496], [3.637, 5.756, 9.812], [2.121, 0.061, 5.521], [1.067, 1.28, 5.856], [10.366, 6.666, 13.025], [4.037, 5.784, 5.345], [10.129, 0.573, 5.522], [1.319, 9.232, 9.992], [3.575, 5.255, 8.274], [0.416, 9.106, 6.946], [7.408, 4.619, 13.696], [7.108, 8.424, 6.526], [9.584, 4.252, 15.108], [5.492, 5.781, 6.159], [1.964, 9.177, 6.396], [9.672, 5.212, 12.609], [6.676, 9.182, 10.409], [1.657, 3.068, 8.162], [7.347, 8.009, 8.085], [2.573, 5.36, 13.734], [7.625, 6.806, 10.624], [6.373, 9.893, 6.366], [5.044, 7.458, 11.648], [2.913, 6.0, 12.252], [10.434, 8.938, 10.832], [0.985, 2.749, 5.147], [1.237, 5.369, 5.274], [7.922, 1.834, 10.218], [6.233, 7.219, 5.893], [6.572, 4.59, 5.833], [0.334, 4.105, 5.844], [0.777, 9.332, 13.883], [9.262, 4.038, 17.708], [2.29, 8.135, 22.032], [0.527, 3.202, 23.847], [4.039, 7.021, 22.319], [5.785, 5.615, 21.833], [4.259, 9.549, 19.637], [4.032, 1.562, 20.192], [7.543, 0.395, 23.784], [5.809, 0.26, 19.782], [4.035, 3.206, 23.846], [0.534, 0.393, 23.79], [4.033, 1.77, 22.321], [9.617, 9.083, 18.651], [0.539, 7.019, 22.326], [0.57, 7.707, 18.27], [7.531, 3.204, 23.843], [2.324, 6.55, 18.103], [0.557, 1.048, 19.887], [3.734, 9.032, 16.785], [0.467, 4.124, 19.81], [9.282, 4.354, 23.42], [7.956, 8.703, 16.326], [3.988, 2.887, 18.494], [2.278, 0.358, 21.835], [9.131, 0.212, 19.653], [3.911, 4.183, 19.993], [7.397, 2.735, 18.247], [2.281, 4.353, 23.42], [2.431, 0.234, 19.707], [5.783, 2.886, 22.025], [9.865, 9.256, 15.256], [4.032, 5.645, 23.787], [0.529, 1.768, 22.318], [4.045, 8.454, 23.847], [7.727, 7.82, 18.211], [7.669, 6.792, 20.092], [5.784, 4.355, 23.414], [7.539, 8.454, 23.845], [5.79, 8.138, 22.024], [4.305, 0.501, 16.324], [2.828, 1.134, 17.883], [9.282, 5.614, 21.84], [2.17, 5.201, 19.684], [9.371, 6.571, 18.12], [9.292, 9.606, 23.416], [9.293, 8.136, 22.032], [5.947, 10.276, 15.548], [8.962, 1.416, 18.105], [7.48, 1.496, 20.184], [0.544, 8.451, 23.853], [5.556, 4.024, 17.909], [3.822, 7.934, 18.494], [9.333, 5.252, 19.694], [7.534, 1.77, 22.314], [5.792, 9.603, 23.416], [7.516, 5.739, 16.401], [1.92, 8.989, 19.033], [5.786, 0.362, 21.833], [7.53, 5.647, 23.792], [7.539, 7.021, 22.32], [4.036, 0.395, 23.789], [2.28, 2.882, 22.035], [9.288, 0.361, 21.829], [2.275, 5.61, 21.837], [5.102, 10.219, 12.133], [7.275, 9.518, 19.317], [3.926, 6.79, 20.201], [5.737, 7.253, 18.14], [0.533, 5.643, 23.797], [2.29, 9.604, 23.421], [5.676, 1.395, 18.093], [9.281, 2.888, 22.027], [2.329, 3.805, 17.965], [7.452, 3.174, 16.246], [7.611, 4.13, 19.672], [6.334, 7.939, 14.234], [3.782, 1.91, 13.463], [0.541, 6.701, 20.159], [7.288, 6.629, 12.755], [0.282, 0.942, 13.303], [3.631, 6.007, 14.791], [5.778, 5.492, 19.645], [5.548, 4.596, 15.532], [0.52, 2.346, 17.345], [9.22, 7.422, 13.878], [2.665, 8.363, 14.806], [8.148, 9.962, 14.133], [3.164, 0.248, 14.719], [4.469, 2.43, 15.641], [7.477, 0.691, 12.049], [10.421, 0.681, 15.598], [0.71, 8.206, 16.33]]}, "structure_after_r2SCAN": {"cell_angstrom": [10.5, 10.5, 29.0], "elements": "Si O Si O O O O O O Si O O Si O O O Si O O O Si O O O Si O O O O O Si O Si Si Si Si Si Si O O O O O Si Si O O O Si O O Si O Si Si O O Si O Si O O O O Si O O O O O Si O O O O Hf O O O O Hf O O Hf O Hf Hf O O O O O Hf O Hf O Hf O Hf Hf Hf O Hf O Hf O Hf O Hf O O Hf O O Hf O Hf O O O O O O Hf Hf Hf Hf O O O O Hf O O O O O O O O O Hf O O O O O O Eu O Eu Eu O Eu La La O La O O O La O O", "tags": "11010110011110111000000011111010111100011100100100101001100110111001000112222112122212121111211211121212221122211211221112111221122222221111221211111111111111111111", "positions_angstrom": [[8.448, 4.058, 16.294], [9.159, 2.268, 13.096], [9.562, 9.841, 6.435], [0.193, 7.279, 11.645], [8.583, 8.67, 5.827], [1.133, 5.84, 13.859], [2.689, 3.448, 13.605], [3.155, 3.699, 7.99], [9.185, 4.072, 5.73], [4.183, 6.007, 11.29], [2.906, 0.683, 9.572], [9.926, 9.982, 11.668], [7.782, 7.949, 9.644], [2.905, 9.26, 7.722], [4.072, 8.914, 9.926], [5.931, 3.351, 9.83], [2.744, 9.591, 9.305], [1.441, 1.63, 7.425], [7.373, 2.01, 5.909], [2.531, 6.176, 7.44], [7.741, 3.559, 6.361], [5.068, 5.57, 7.719], [2.299, 7.861, 5.499], [6.284, 1.317, 8.181], [2.46, 1.861, 10.576], [1.435, 2.825, 9.76], [9.319, 8.469, 9.695], [5.255, 4.859, 11.79], [2.004, 1.206, 11.976], [8.574, 0.166, 7.452], [7.0, 8.849, 14.919], [7.752, 3.458, 8.017], [5.215, 8.93, 11.05], [7.059, 2.456, 9.084], [5.264, 3.292, 11.266], [8.892, 3.795, 13.552], [7.122, 0.737, 6.924], [2.515, 6.272, 5.822], [0.587, 4.054, 7.445], [3.74, 2.759, 11.051], [5.847, 2.347, 12.429], [3.613, 5.697, 9.827], [2.121, 0.061, 5.521], [1.067, 1.28, 5.856], [10.35, 6.359, 12.956], [4.037, 5.784, 5.345], [10.129, 0.573, 5.522], [1.403, 9.03, 10.043], [3.575, 5.255, 8.274], [0.416, 9.106, 6.946], [7.348, 4.321, 13.696], [7.108, 8.424, 6.526], [9.53, 4.028, 15.074], [5.492, 5.781, 6.159], [1.964, 9.177, 6.396], [9.563, 4.947, 12.542], [6.766, 9.052, 10.462], [1.657, 3.068, 8.162], [7.347, 8.009, 8.085], [2.587, 5.028, 13.673], [7.611, 6.617, 10.489], [6.373, 9.893, 6.366], [5.05, 7.36, 11.593], [2.962, 5.92, 12.31], [10.48, 8.706, 10.813], [0.985, 2.749, 5.147], [1.237, 5.369, 5.274], [7.967, 1.77, 10.188], [6.233, 7.219, 5.893], [6.572, 4.59, 5.833], [0.334, 4.105, 5.844], [0.75, 8.964, 13.788], [9.202, 3.446, 17.62], [2.225, 7.454, 21.837], [0.462, 2.521, 23.652], [3.974, 6.34, 22.124], [5.719, 4.934, 21.638], [4.18, 8.925, 19.514], [3.973, 0.923, 20.027], [7.478, -0.286, 23.589], [5.753, -0.391, 19.595], [3.97, 2.525, 23.65], [0.468, -0.288, 23.595], [3.967, 1.09, 22.125], [9.552, 8.42, 18.5], [0.474, 6.338, 22.13], [0.536, 7.096, 18.075], [7.465, 2.524, 23.648], [2.281, 5.963, 17.905], [0.478, 0.397, 19.697], [3.739, 8.538, 16.651], [0.435, 3.498, 19.63], [9.216, 3.673, 23.225], [7.935, 8.276, 16.194], [3.931, 2.285, 18.363], [2.212, -0.323, 21.64], [9.026, -0.448, 19.459], [3.844, 3.556, 19.851], [7.331, 2.127, 18.068], [2.216, 3.672, 23.225], [2.378, -0.397, 19.542], [5.717, 2.205, 21.83], [9.856, 8.844, 15.167], [3.966, 4.964, 23.591], [0.464, 1.087, 22.123], [3.98, 7.773, 23.652], [7.709, 7.16, 17.96], [7.676, 6.161, 19.868], [5.719, 3.674, 23.219], [7.473, 7.773, 23.65], [5.724, 7.457, 21.828], [4.253, 0.001, 16.214], [2.76, 0.56, 17.755], [9.217, 4.933, 21.644], [2.135, 4.607, 19.496], [9.401, 5.929, 17.904], [9.227, 8.926, 23.221], [9.227, 7.455, 21.837], [5.945, 9.945, 15.433], [8.849, 0.78, 17.942], [7.396, 0.841, 20.014], [0.478, 7.77, 23.657], [5.502, 3.387, 17.759], [3.756, 7.36, 18.32], [9.296, 4.631, 19.513], [7.469, 1.089, 22.119], [5.726, 8.922, 23.22], [7.423, 5.295, 16.542], [1.865, 8.386, 18.838], [5.721, -0.319, 21.638], [7.465, 4.966, 23.597], [7.473, 6.34, 22.124], [3.97, -0.286, 23.594], [2.215, 2.201, 21.84], [9.222, -0.32, 21.634], [2.21, 4.929, 21.642], [5.128, 10.112, 12.126], [7.204, 8.89, 19.086], [3.821, 6.168, 20.008], [5.663, 6.743, 17.992], [0.468, 4.962, 23.602], [2.225, 8.923, 23.226], [5.598, 0.792, 17.941], [9.216, 2.208, 21.832], [2.312, 3.247, 17.815], [7.426, 2.756, 16.102], [7.581, 3.47, 19.516], [6.307, 7.653, 14.108], [3.9, 1.443, 13.316], [0.495, 6.067, 19.975], [7.258, 6.33, 12.64], [0.359, 0.656, 13.331], [3.592, 5.617, 14.814], [5.738, 4.91, 19.425], [5.444, 4.091, 15.431], [0.473, 1.77, 17.384], [9.241, 7.118, 13.855], [2.631, 7.95, 14.668], [8.17, 9.647, 14.057], [3.117, -0.205, 14.601], [4.402, 1.956, 15.576], [7.579, 0.568, 12.0], [10.46, 0.261, 15.574], [0.69, 7.761, 16.191]]}, "run_times": ["melt and quench of 2 cells with the learned potential PET-MAD, 64 runs (164 atoms): 2,066 to 4,894 s each on 4 vCPUs (AMD EPYC, Intel Xeon).", "r²SCAN relaxation in VASP, 127 runs (164 atoms): 2,316 to 6,812 s each on 16 vCPUs (AMD EPYC, Intel Xeon).", "HSE06 single point in VASP, 4 runs (164 atoms): 1,960 to 2,099 s each on 16 vCPUs (AMD EPYC)."]}